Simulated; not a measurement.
{"formula": "HfZrCu6", "space_group": "Pmm2", "property": "relaxed structure and formation energy", "method": {"name": "r²SCAN", "program": "dft", "known_error": "On alloys and other crystals with few anions or none in our tests, it missed measured formation enthalpies by 0.05 eV per atom and volumes by 1.5% on average. Its competing phases and elements may have used any of our builds. Put on one zero, their energies agreed within 0.13 meV per atom in nine of ten, but about one magnetic run in fifty ended in another state."}, "notes": ["A learned potential took the relaxation's first steps, and DFT finished it. No distortion of lower symmetry was looked for, except any that an order of spins or orbitals brings, so the crystal may be unstable against one.", "The values with spin–orbit coupling rest on a further run, with no atom moved. All the others leave it out.", "The hull is built from a list of measured and predicted phases of these elements, in the same method. Most of those were relaxed by a learned potential and then loosely by DFT, which in a few left the potential's cell as it was.", "In our tests the cohesive energies of 22 transition metals missed by 0.4 eV per atom on average, and a compound carries its elements' errors in proportion.", "The states at the Fermi level are averaged over about 0.1 eV.", "A label such as Cu1 counts that element's sites, in the structure's order.", "The formation energy is relative to hcp Hf, ω-Zr (lower in r²SCAN than its usual form) and fcc Cu.", "Our list of phases has no other structure of this formula, so none was compared."], "values": {"formation_energy_eV_per_atom": -0.134, "energy_above_hull_meV_per_atom": 42, "cohesive_energy_eV_per_atom": 4.56, "band_gap_eV": 0.0, "states_at_fermi_level_per_eV_per_atom": 0.54, "unenhanced_sommerfeld_coefficient_mJ_per_K2_per_mol_of_atoms": 1.28, "density_g_per_cm3": 9.63, "volume_Å3_per_atom": 14.03, "magnetic_order": "none", "formation_energy_with_spin_orbit_eV_per_atom": -0.135, "band_gap_with_spin_orbit_eV": 0.0, "states_at_fermi_level_with_spin_orbit_per_eV_per_atom": 0.54, "dimensions_of_bonding": 3, "is_polar": true, "nearest_neighbours_Å": {"Cu–Cu": 2.5, "Hf–Cu": 2.66, "Zr–Cu": 2.68}, "neighbours": {"Hf": "12 Cu at 2.66 to 2.82 Å [anticuboctahedron]", "Zr": "12 Cu at 2.68 to 2.82 Å [anticuboctahedron]", "Cu1": "8 Cu (2 at 2.50, 4 at 2.73 and 2 at 2.81 Å), 2 Zr at 2.73 Å and 2 Hf at 2.82 Å [anticuboctahedron]", "Cu2": "8 Cu (2 at 2.51, 4 at 2.71 and 2 at 2.75 Å), 2 Hf at 2.71 Å and 2 Zr at 2.82 Å [anticuboctahedron]", "Cu3": "8 Cu at 2.50 to 2.86 Å, 2 Hf at 2.66 and 2.69 Å and 2 Zr at 2.73 Å [anticuboctahedron]", "Cu4": "8 Cu at 2.51 to 2.95 Å, 2 Zr at 2.68 and 2.72 Å and 2 Hf at 2.71 Å [anticuboctahedron]"}, "shortest_distances_of_other_pairs_Å": {"Hf–Zr": 3.84}, "lowest_mixture_of_other_formulas": [{"formula": "Zr14Cu51", "space_group": "P-6", "share_of_atoms": 0.58, "formation_energy_eV_per_atom": -0.176, "structure_is_from": "the Materials Project"}, {"formula": "Hf2Cu7", "space_group": "C2/m", "share_of_atoms": 0.252, "formation_energy_eV_per_atom": -0.168, "structure_is_by_analogy": true}, {"formula": "Hf7Cu10", "space_group": "Cmce", "share_of_atoms": 0.168, "formation_energy_eV_per_atom": -0.19, "structure_is_from": "the Materials Project"}], "energy_above_that_mixture_meV_per_atom": 42}, "structure": {"cell": {"a": 4.408, "b": 5.631, "c": 4.523}, "sites": [["Hf", "1a", 0, 0, 0], ["Zr", "1d", 0.5, 0.5, 0.3114], ["Cu", "1b", 0, 0.5, 0.9563], ["Cu", "1c", 0.5, 0, 0.348], ["Cu", "2g", 0, 0.2537, 0.4956], ["Cu", "2h", 0.5, 0.2384, 0.8163]], "relaxed_in": "r²SCAN", "before_relaxation": {"source": "a calculated one from the Open Quantum Materials Database", "space_group": "Pmm2", "cell": {"a": 4.437, "b": 5.657, "c": 4.55}, "sites": [["Hf", "1a", 0, 0, 0], ["Zr", "1d", 0.5, 0.5, 0.3101], ["Cu", "1b", 0, 0.5, 0.9591], ["Cu", "1c", 0.5, 0, 0.3436], ["Cu", "2g", 0, 0.2545, 0.4953], ["Cu", "2h", 0.5, 0.2373, 0.815]]}}, "notes_on_the_results": {"notes": ["No lower state came from starting with parallel or opposed spins."]}, "run_times": {"relaxation_and_ground_state": ["The learned potential PET-MAD, first guess at the structure, which DFT may not use (8 atoms): 13 s on 4 vCPUs (AMD EPYC).", "r²SCAN single point, 8 runs (8 atoms): from 11 s (288 k-points, light settings) to 33 s (768 k-points) on 4 vCPUs (AMD EPYC), summing to 2.5 min.", "r²SCAN single point, 5 runs (16 atoms, spin-polarised, light settings): from 14 s to 22 s (both of those: 144 k-points) on 16 vCPUs (AMD EPYC), summing to 87 s.", "r²SCAN relaxation (8 atoms, 336 k-points, 6 steps): 16 s on 16 vCPUs (AMD EPYC).", "r²SCAN single point with band energies (8 atoms, 392 k-points, bands at 344 k-points): 18 s on 16 vCPUs (AMD EPYC).", "r²SCAN single point with density of states (8 atoms, 245 k-points, 1,960-point k-mesh for the density of states): 18 s on 16 vCPUs (AMD EPYC).", "r²SCAN+SOC single point with density of states (8 atoms, 245 k-points, 1,960-point k-mesh for the density of states): 74 s on 16 vCPUs (Intel Xeon).", "Together these used 68 vCPU-minutes."]}}